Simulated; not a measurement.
{"formula": "ScFeIn5", "space_group": "P4/mmm", "property": "magnetocrystalline anisotropy and orbital moments", "method": {"name": "r²SCAN with spin–orbit coupling, in the projected form, by second variation, summed by tetrahedra", "program": "dft", "known_error": "On 20 ferromagnetic metals in our tests, given their measured structures and orders, it had the measured easy direction for 16 and the anisotropy constant within a factor of two for 10, but another order can reverse its sign. r²SCAN has no unique form for spins that can tilt. On 60 random magnets with small cells, in the DFT code but with smearing, older PAW data and coarser k-meshes, the spin–orbit part in its multicollinear form, which we trust less, differed from the projected form's by a median of 21%, and had the other sign for 6. In the projected form, second variation came within 10% of self-consistent runs for 56 of the 58 of those that had both."}, "notes": ["In the calculated order, spins are opposed in all of the Fe–Fe pairs at 4.54 Å and in none at 6.42 Å. The real crystal's pattern can be another.", "The anisotropy is for 0 K, and includes the dipolar energy. We haven't tested the orbital moments against measurements.", "The remaining notes are on the crystal's structure and ground state.", "r²SCAN puts the magnetic metals Cr, Fe and Co too low in energy beside many of their compounds, so one that has been made can seem unstable, most of all where that element is among its competing phases.", "r²SCAN can give a metal moments that are too large, or that the real one lacks, and can choose the wrong order."], "structure": {"cell": {"a": 4.543, "c": 7.379}, "sites": [["Sc", "1a", 0, 0, 0], ["Fe", "1b", 0, 0, 0.5], ["In", "1c", 0.5, 0.5, 0], ["In", "4i", 0, 0.5, 0.298]], "relaxed_in": "r²SCAN", "starting_structure": "a calculated one from the Alexandria database"}, "values": {"anisotropy_constant_MJ_per_m3": -0.67, "anisotropy_energy_meV_per_magnetic_atom": -0.64, "easy_plane_at_right_angles_to": "c", "direction_is_clear_of_the_k_point_error": true, "orbital_moments_μB": {"spins along c": {"Fe": 0.073}, "spins along a": {"Fe": 0.079}}}, "ground_state": {"method": "r²SCAN", "program": "dft", "energy_above_hull_meV_per_atom": 43, "magnetic_order": "antiferromagnetic"}, "notes_on_the_results": {"notes": ["Spin–orbit coupling is added to the collinear state by second variation. In r²SCAN the spin moments within atomic spheres are Fe ±2.54 μB.", "The spins lie in the plane at right angles to c. Along c they cost 0.64 meV per magnetic atom more, so K = −0.67 MJ/m³, to within about 0.02 from the k-points and how they are summed.", "In meV per magnetic atom, the energy along a less that along c is made of −0.64 from spin–orbit coupling in second variation with smearing, −0.01 from removing the smearing and +0.01 from the dipolar fields between the atoms (without a sample's shape). Half the change in each element's spin–orbit energy is Sc −0.01, Fe −0.23, In −0.41. That splits what two elements cause together equally between them, and would add up to the first part if second order were exact.", "Orbital moments are means over a site's atoms, projected on orthogonalised (Löwdin) atomic orbitals, in second variation, and positive where parallel to the atom's spin.", "The dipolar part is summed over the spin density of the run without spin–orbit coupling. It leaves out each atom's field on itself, taking an atom to be all the points that lie nearest to it.", "In its projected form, r²SCAN sees the spin density only along the direction that is being tested, so a tilt of the spins away from that direction has no exchange field.", "The finest k-mesh has 1,176 points. The directions' energies are summed on it by tetrahedra, which have no smearing but converge more slowly with the k-mesh. The density, the spin and orbital moments and the elements' shares have a Gaussian smearing of 0.1 eV. The PAW data and the cutoff, of 561 eV, are the defaults of the DFT code."]}, "run_times": {"this_property": ["r²SCAN single point (14 atoms, 147 k-points, spin-polarised): 40 s on 4 vCPUs (Intel Xeon).", "NumPy and SciPy, dipolar sum over the spin density: 16 s on 4 vCPUs (Intel Xeon).", "r²SCAN single point with force-theorem magnetic anisotropy, continued from the converged state (14 atoms, 147 k-points, 1,176-point k-mesh for the non-self-consistent bands, spin-polarised): 4.4 min on 4 vCPUs (Intel Xeon).", "Together these used 21 vCPU-minutes."]}}